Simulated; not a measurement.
{"formula": "SbTeI", "space_group": "C2/m", "property": "lattice thermal conductivity", "of": {"temperature_K": 300}, "method": {"name": "the phonons' Boltzmann equation with three-phonon, four-phonon and isotope scattering, and wave-like tunnelling between branches, on forces from r²SCAN+rVV10", "program": "The DFT code, phono3py 4.13 and FourPhonon 1.3, with our own scripts for the force constants", "known_error": "In our test of r²SCAN+rVV10 near 300 K on 14 crystals of layers or chains, and none of molecules, it was typically a factor of 1.4 from the measured value, and mostly too high."}, "notes": ["The conductivity is a mean over directions, for the perfect lattice as it is at 0 K, whether or not that survives to this temperature.", "The force constants were fitted to the forces in 244 randomly displaced supercells, with Born charges found by perturbation theory with r²SCAN.", "Across weak bonds the value is the least sure: in three layered crystals, other random supercells moved it by 11 to 24%, and the ratio of the best direction to the worst by up to 37%.", "The strongest bonds set the cubic forces' share, which says little of a loosely held atom.", "The carriers' medians are weighted by the heat that each mode carries, and that of the free path needn't be the product of the other two. These medians follow whichever modes still carry the heat, so more scattering can raise them.", "The carriers' speed along a direction is only its part that way, and the figures that name no direction are of the mean.", "Branches are counted from the lowest at each wavevector.", "The phonons' mesh has 2,394 wavevectors, and a listed mode's share of the heat is that of all its equivalent wavevectors together. The modes nearest Γ also stand for the longer waves that the mesh misses, so their shares, and those of the lowest frequencies, depend on the mesh.", "Tunnelling between branches is in the conductivity, and is left out of the shares of the heat and of the medians.", "Wavevectors q are in the reciprocal axes of the conventional cell.", "The values leave out spin–orbit coupling.", "The remaining notes are on the crystal's structure and ground state.", "With spin–orbit coupling a gap in r²SCAN+rVV10 is usually too narrow, so it needn't be nearer the real one than the gap without."], "caution": "The crystal's structure or ground state is in some doubt; see the notes after the results.", "values": {"conductivity_W_per_m_K": 1.2, "conductivity_by_axis_W_per_m_K": {"a": 0.46, "b": 2.3, "c": 0.58}, "principal_conductivities_W_per_m_K": [0.44, 0.82, 2.3], "isotopically_pure_conductivity_W_per_m_K": 1.2, "conductivity_in_100_nm_grains_W_per_m_K": 0.98, "conductivity_by_axis_within_one_100_nm_grain_W_per_m_K": {"a": 0.35, "b": 2.0, "c": 0.44}, "frequency_below_which_heat_is_carried_in_100_nm_grains_cm-1": {"50%": 36, "90%": 125}, "percent_of_heat_by_the_lowest_three_branches_in_100_nm_grains": 59, "lattice_thermal_diffusivity_mm2_per_s": 1.0, "isochoric_heat_capacity_MJ_per_m3_K": 1.14, "heat_carriers": {"median_free_path_nm": 11, "median_speed_km_per_s": 1.3, "median_lifetime_ps": 8.9, "percent_of_heat_capacity_that_carries_half_the_heat": 3.7}, "heat_carriers_along_the_best_direction": {"median_speed_km_per_s": 1.2, "median_lifetime_ps": 7.7, "percent_of_heat_capacity_that_carries_half_the_heat": 4.1}, "heat_carriers_along_the_worst_direction": {"median_speed_km_per_s": 0.81, "median_lifetime_ps": 15, "percent_of_heat_capacity_that_carries_half_the_heat": 0.51}, "frequency_below_which_heat_is_carried_cm-1": {"50%": 32, "90%": 122}, "percent_of_heat_by_frequency_cm-1": {"0 to 20": 27, "20 to 40": 37, "40 to 60": 12, "60 to 80": 8, "80 to 100": 3, "100 to 120": 3, "120 to 140": 7, "over 140": 4}, "percent_of_heat_by_branch": {"1": 17, "2": 25, "3": 23, "4": 6, "5": 2, "6": 2, "7 to 18": 26}, "modes_that_carry_the_most_heat": [{"branch": 3, "at": "q = (0, 1/19, 0)", "equivalent_wavevectors": 2, "frequency_cm-1": 12, "speed_km_per_s": 2.9, "lifetime_ps": 80, "percent_of_heat": 1.9}, {"branch": 3, "at": "q = (1/7, 1/19, −1/9)", "equivalent_wavevectors": 4, "frequency_cm-1": 14, "speed_km_per_s": 2.5, "lifetime_ps": 35, "percent_of_heat": 1.1}, {"branch": 3, "at": "q = (1/7, 0, 0)", "equivalent_wavevectors": 2, "frequency_cm-1": 10, "speed_km_per_s": 2.4, "lifetime_ps": 63, "percent_of_heat": 1.1}, {"branch": 3, "at": "q = (1/7, 0, −1/9)", "equivalent_wavevectors": 2, "frequency_cm-1": 9, "speed_km_per_s": 2.1, "lifetime_ps": 86, "percent_of_heat": 1.0}, {"branch": 2, "at": "q = (1/7, 1/19, 0)", "equivalent_wavevectors": 4, "frequency_cm-1": 9, "speed_km_per_s": 1.6, "lifetime_ps": 79, "percent_of_heat": 0.9}, {"branch": 3, "at": "q = (0, 0, 1/9)", "equivalent_wavevectors": 2, "frequency_cm-1": 14, "speed_km_per_s": 2.6, "lifetime_ps": 43, "percent_of_heat": 0.8}, {"branch": 2, "at": "q = (0, 1/19, 1/9)", "equivalent_wavevectors": 4, "frequency_cm-1": 11, "speed_km_per_s": 1.7, "lifetime_ps": 60, "percent_of_heat": 0.8}, {"branch": 2, "at": "q = (1/7, 1/19, −1/9)", "equivalent_wavevectors": 4, "frequency_cm-1": 8, "speed_km_per_s": 1.4, "lifetime_ps": 72, "percent_of_heat": 0.7}], "heat_capacity_weighted_anharmonic_linewidth_percent_of_frequency": 2.6, "cubic_forces_at_classical_thermal_displacements_percent_of_harmonic": 19, "four_phonon_percent_of_heat_carrying_phonons_scattering": 12, "tunnelling_percent_of_conductivity": 5}, "structure": {"cell": {"a": 13.865, "b": 4.251, "c": 9.355, "beta": 129.02}, "sites": [["Sb", "4i", 0.1322, 0, 0.2554], ["Te", "4i", 0.1761, 0, 0.5955], ["I", "4i", 0.4193, 0, 0.1359]], "relaxed_in": "r²SCAN+rVV10", "starting_structure": "a measured one from the Crystallography Open Database"}, "ground_state": {"method": "r²SCAN+rVV10", "program": "dft", "energy_above_hull_meV_per_atom": 0, "magnetic_order": "none"}, "notes_on_the_results": {"notes": ["The direction of the lowest principal value lies 13° from a.", "The conductivity would be 17% higher without four-phonon scattering, and 5% lower in the relaxation-time approximation.", "Our own correction for the longest sound waves, which phono3py's mesh samples poorly, gives 6% of the conductivity.", "The grains' walls are taken to scatter every phonon. The conductivity in grains includes 0.06 W/(m K) of tunnelling, which was calculated again with the walls' scattering added to the modes' widths. The values by axis within one grain include tunnelling.", "Tunnelling isn't calculated again for the mean values without four-phonon scattering and with one isotope of each element, but is held at 0.06 W/(m K).", "By the fitted force constants, the lowest optical mode at Γ is 42 cm⁻¹, with 43% of its kinetic energy on Sb, 32% on Te and 24% on I; and the lowest mode of the waves that double the cell, at q = (0, 0, 1/2), is 14 cm⁻¹, moving the atoms mostly along b, with 51% of its kinetic energy on Sb, 34% on Te and 15% on I. Under 40 cm⁻¹ the fit can be off by tens of cm⁻¹, and can hide a weak instability. A mode can be low because its atoms are heavy, so these shares needn't show which atom is held most loosely.", "A separate calculation of its harmonic spectrum, by frozen waves, found no imaginary mode at its own wavevectors.", "The remaining notes are on the crystal's structure and ground state.", "At its size, the gap in r²SCAN+rVV10 is typically 20 to 40% too narrow, by our tests, and can be under half the real one."]}, "run_times": {"this_property": ["Drawing of randomly displaced supercells: 1 s on 4 vCPUs (AMD EPYC).", "r²SCAN+rVV10 single point, 148 runs: from 9 s (30 atoms, 6 k-points) to 23 s (30 atoms, 18 k-points) on 16 vCPUs, summing to 32 min.", "r²SCAN+rVV10 single point, 100 runs: from 13 s (18 atoms, 8 k-points) to 42 s (24 atoms, 2×2×2 k-mesh) on 4 vCPUs (AMD EPYC), summing to 38 min.", "r²SCAN DFPT permittivity and Born charges with their ground state (6 atoms, 120 k-points, further k-points of its own for the field's response): 60 s on 16 vCPUs (AMD EPYC).", "phono3py and FourPhonon, phonon Boltzmann transport with three-phonon scattering and randomly sampled four-phonon processes, after a fit of force constants to given forces (6 atoms, 2,394 three-phonon q-points): 6.1 min on 16 vCPUs (Intel Xeon).", "Together these used 13 vCPU-hours."]}}